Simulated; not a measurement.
{"formula": "Ga2TeSe4", "space_group": "I4/m", "property": "point defect", "of": {"defect": "Cl on Se's site"}, "method": {"name": "HSE06 supercell at one k-point, with the atoms held where r²SCAN+rVV10 left them after a search in PBEsol, and corrected for its size", "program": "VASP 6.6.1, with our DFT code for the band gap and the permittivities, and pydefect 0.10.1 for the correction"}, "notes": ["Charges from +1 to −1 were calculated, in a supercell of 56 atoms whose images lie 12.4 Å apart. There, at one mean-value k-point, away from Γ, VASP relaxed twelve defect structures with PBEsol, and then, with r²SCAN+rVV10, the best at each charge that the defect held. A relaxation stops, often at its first step in the second functional, once it is predicted to gain under 4 meV more in the first or 8 meV in the second, and that gain is counted. One that runs out of steps may have up to 50 meV left. The size correction (after Kumagai and Oba) uses a static permittivity of 10 to 23 by axis.", "VASP then ran HSE06 on four of the defect's structures and on the perfect cell, with the atoms held. Those are the states that were stable in r²SCAN or might become so, and the hybrid hasn't tested any other charge. The valence-band top is the perfect cell's highest level, moved by r²SCAN's step from its k-point to the true top, and the gap of 2.2 eV is HSE06's by our DFT code. These values leave out spin–orbit coupling, which hardly changes the ground state's gap.", "Only the nearest neighbours are listed, so longer bonds may be left out.", "The remaining notes are on the crystal's structure and ground state.", "The gap in r²SCAN+rVV10 is typically 20 to 30% too narrow, by our tests."], "caution": "Some of these results are doubtful; see the notes after them.", "structure": {"cell": {"a": 7.509, "c": 6.402}, "sites": [["Ga", "4d", 0, 0.5, 0.25], ["Te", "2a", 0, 0, 0], ["Se", "8h", 0.1769, 0.3329, 0]], "relaxed_in": "r²SCAN+rVV10", "starting_structure": "a calculated one, made by putting other elements into a structure from the Materials Project or the Crystallography Open Database and relaxing it with the learned potential PET-OMat"}, "values": {"host_band_gap_eV": 2.2, "stable_charges": null, "transition_levels": [{"charges": "+1/-1", "above_valence_band_eV": null, "below_conduction_band_eV": null}]}, "ground_state": {"method": "r²SCAN+rVV10", "program": "our DFT code", "energy_above_hull_meV_per_atom": 0, "magnetic_order": "none"}, "notes_on_the_results": {"notes": ["As the Fermi level rises through the gap, the defect's charge seems to go from +1 to −1. (+1/−1) isn't settled: at a charge of 0, the study in r²SCAN, with self-interaction taken out, traps its electron, and the hybrid binds it less than that study does, and by under 0.6 eV if at all, on a structure from that study. Whatever that state's energy, the charges +1 and −1 cross 1.48 eV above the valence-band top and 0.71 eV below the conduction-band bottom, so the donor level is at least that deep. The charge of −1 may not be stable at all, since the state at a charge of 0 may lie lower.", "Counting from the valence-band top, the study from r²SCAN+rVV10's energies, in the same gap, has (+1/−1) at 1.39 eV.", "At a charge of +1, it has 2 Ga at 2.41 Å, where Se had 2 Ga at 2.43 Å and 1 Te at 2.83 Å (of which 1 Te is now 3.22 Å away), and lies 0.3 Å off the site. At a charge of −1, it has 1 Ga at 2.27 Å, where Se had 2 Ga at 2.43 Å and 1 Te at 2.83 Å (of which 1 Ga is now 2.81 Å away and 1 Te is now 3.35 Å away), and lies 1.0 Å off the site, and one Te atom has moved 0.8 Å off its site.", "These further numbers aren't settled. A state at a charge of 0 isn't counted, since a carrier is bound less than in r²SCAN with its self-interaction taken out. If it is counted, then by HSE06's own states, at +1, 0 and −1, the metastable (+1/0) lies 0.47 eV below the conduction-band bottom."], "on_the_method": {"known_error": "Twenty donors' levels were 0.13 eV from measured ones on average, but the eight deeper than 0.1 eV were 0.3 off and the worst 1.2."}}, "run_times": {"this_property": ["Our DFT code, r²SCAN single point, 2 runs (7 atoms): 6 s (45 k-points) and 11 s (6×6×6 k-mesh) on 4 vCPUs (AMD EPYC).", "Our DFT code, r²SCAN single point with band energies, 3 runs (7 atoms, 45 k-points): from 6 s to 9 s (both of those: bands at 45 k-points) on 4 vCPUs (AMD EPYC), summing to 24 s.", "Our DFT code, HSE06 single point with band energies (7 atoms, 45 k-points, bands at 8 k-points): 3.1 min on 16 vCPUs (Intel Xeon).", "Our DFT code, r²SCAN single point with band energies (7 atoms, 108 k-points, bands at 4 k-points): 7 s on 4 vCPUs (Intel Xeon).", "Our DFT code, r²SCAN DFPT Γ-point phonons, permittivity and Born charges with their ground state (7 atoms, 96 k-points, further k-points of its own for the field's response): 39 s on 16 vCPUs (Intel Xeon).", "pydefect, finite-size charge corrections, 26 runs: 2 to 4 s each on 4 vCPUs (AMD EPYC), summing to 65 s.", "Its runs, timed or not, include those on the perfect crystal, and the semilocal search for the defect's structures."]}}